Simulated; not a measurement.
{"formula": "CePd2P2", "space_group": "I4/mmm", "property": "electric field gradients and quadrupole couplings", "method": {"name": "r²SCAN", "program": "dft", "known_error": "In our tests on 74 crystals, none a known magnet or with a U, 83 quadrupole couplings lay typically 10% from the measured ones, but small ones can be far off, and in four salts with nearly degenerate d orbitals Fe's Mössbauer splittings were mostly 1.6 to 3 times too large."}, "notes": ["The gradients are for atoms at rest. Vzz is the tensor's principal value of largest size.", "Spin–orbit coupling is left out, which can move the gradients at and beside Ce. In our tests it moved some heavy elements' by next to nothing, and Bi's in Bi₂Se₃ by over half.", "The gradients are those of the magnetic state, whose order, uneven filling of the orbitals or slight distortion can give a site a gradient or an asymmetry that the structure's symmetry forbids. Where it makes a site's atoms differ, the largest is given.", "The remaining notes are on the crystal's structure and ground state.", "r²SCAN leaves the 4f electron of trivalent Ce at the Fermi level, which can make an insulator a metal. A partly filled 4f shell has several states in r²SCAN, and a calculation can end in one that is up to 0.1 eV per atom above the lowest.", "r²SCAN can give a metal moments that are too large, or that the real one lacks, and can choose the wrong order."], "caution": "The crystal's structure or ground state is in some doubt; see the notes after the results.", "values": {"sites": {"Ce": {"Vzz_1e21_V_per_m2": null}, "Pd": {"Vzz_1e21_V_per_m2": null}, "P": {"Vzz_1e21_V_per_m2": 6.89, "asymmetry": 0.0, "Vzz_axis": "along c (towards a neighbouring P)"}}}, "structure": {"cell": {"a": 4.13, "c": 10.057}, "sites": [["Ce", "2a", 0, 0, 0], ["Pd", "4d", 0, 0.5, 0.25], ["P", "4e", 0, 0, 0.3884]], "relaxed_in": "r²SCAN", "starting_structure": "a calculated one from the Materials Project"}, "ground_state": {"method": "r²SCAN", "program": "dft", "energy_above_hull_meV_per_atom": 9, "magnetic_order": "ferromagnetic", "kind_of_order_is_decided_in_this_method": false}, "notes_on_the_results": {"notes": ["In 10²¹ V/m², Vzz comes out as −0.95 (asymmetry 0.00) at Ce. That isn't given as a value, since the f shell may be partly filled, and this calculation can't be relied on for which of its orbitals are filled.", "In 10²¹ V/m², Vzz comes out as +1.5 (asymmetry 0.00) at Pd. That isn't given as a value, since it's what is left of large parts that cancel, on which our codes have disagreed.", "By Löwdin's projections, P's p orbital along the axis of Vzz holds 1.03 electrons, and the two across it 1.32 each on average. These counts move charge from anions to cations, so they compare only between sites with like neighbours, and to about 0.03 electron. In our tests such counts followed large changes of a gradient, but not always those of about 10%.", "The remaining notes are on the crystal's structure and ground state.", "The magnetic order is undecided, since the lowest states are too close to rank with confidence."]}, "run_times": {"this_property": ["r²SCAN single point with electric field gradients (5 atoms, 4,608 k-points, spin-polarised): 97 s on 16 vCPUs (Intel Xeon).", "r²SCAN single point with electric field gradients (5 atoms, 2,304 k-points, spin-polarised): 1.7 min on 4 vCPUs (Intel Xeon).", "r²SCAN single point (5 atoms, 1,152 k-points, spin-polarised): 1.8 min on 4 vCPUs (Intel Xeon).", "Together these used 40 vCPU-minutes."]}}